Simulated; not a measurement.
{"formula": "Hf2TiPt", "space_group": "P4/mmm", "property": "electric field gradients and quadrupole couplings", "method": {"name": "r²SCAN", "program": "dft", "known_error": "These runs use the DFT code's usual PAW data, as the ground state did."}, "notes": ["The gradients are for atoms at rest. Vzz is the tensor's principal value of largest size. A coupling is the size of eQVzz/h, for the isotope's tabulated quadrupole moment Q (Stone, IAEA, INDC(NDS)-0833, 2021).", "Spin–orbit coupling is left out, which can move the gradients at and beside Hf and Pt. In our tests it moved some heavy elements' by next to nothing, and Bi's in Bi₂Se₃ by over half.", "We haven't compared a gradient at Pt with measurement, so the known error doesn't cover it.", "The gradients are those of the magnetic state, whose order, uneven filling of the orbitals or slight distortion can give a site a gradient or an asymmetry that the structure's symmetry forbids. Where it makes a site's atoms differ, the largest is given. An NQR line leaves out the hyperfine field of that order, which would split it.", "The remaining notes are on the crystal's structure and ground state.", "r²SCAN can give a metal moments that are too large, or that the real one lacks, and can choose the wrong order."], "caution": "Some of these results are doubtful; see the notes after them.", "structure": {"cell": {"a": 3.381, "c": 6.603}, "sites": [["Hf", "2g", 0, 0, 0.2572], ["Ti", "1c", 0.5, 0.5, 0], ["Pt", "1d", 0.5, 0.5, 0.5]], "relaxed_in": "r²SCAN", "starting_structure": "a calculated one from the Alexandria database"}, "values": {"sites": {"Hf": {"Vzz_1e21_V_per_m2": 3.1, "asymmetry": 0.0, "isotope": "177Hf", "quadrupole_coupling_size_MHz": 253, "highest_NQR_line_MHz": 54.2}, "Ti": {"Vzz_1e21_V_per_m2": 4.43, "asymmetry": 0.0, "isotope": "49Ti", "quadrupole_coupling_size_MHz": 26.4, "highest_NQR_line_MHz": 5.66}, "Pt": {"Vzz_1e21_V_per_m2": -31.9, "asymmetry": 0.0, "Vzz_axis": "along c"}}}, "ground_state": {"method": "r²SCAN", "program": "dft", "energy_above_hull_meV_per_atom": 78, "magnetic_order": "antiferromagnetic"}, "notes_on_the_results": {"notes": ["By Löwdin's projections in the DFT code, Pt's d orbitals hold 8.90 electrons, and dxy + dx²−y² − (dxz + dyz)/2 − dz² is +0.06, with z along the axis of Vzz. These counts move charge from anions to cations, so they compare only between sites with like neighbours, and to about 0.03 electron. A positive imbalance makes Vzz more positive, but uneven p orbitals, which aren't counted, often outweigh it.", "The gradient at Pt is what is left of large parts that cancel.", "At Hf and Ti, a coarser mesh of k-points may change the gradient by up to a quarter, or by 0.04 × 10²¹ V/m² where it is small."]}, "run_times": {"this_property": ["r²SCAN single point with electric field gradients (8 atoms, 2,592 k-points, spin-polarised): 71 s on 16 vCPUs (Intel Xeon).", "r²SCAN single point with electric field gradients on a coarser k-mesh as a check (8 atoms, 1,210 k-points, spin-polarised): 3.7 min on 4 vCPUs (Intel Xeon).", "r²SCAN single point (8 atoms, 1,568 k-points, spin-polarised): 78 s on 16 vCPUs (Intel Xeon).", "Together these used 54 vCPU-minutes."]}}